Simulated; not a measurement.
{"formula": "SrAcON", "space_group": "P4/mmm", "property": "a calculation that gave no result", "of": {"calculation": "an absorption spectrum with spin–orbit coupling", "settings": {"gap": "HSE06", "wavelength": 589, "thickness": 500}}, "method": {"name": "an absorption spectrum with spin–orbit coupling, for the crystal as relaxed in r²SCAN", "program": "dft"}, "notes": ["The remaining notes are on the crystal's structure and ground state.", "The ground state's two gaps alone don't show whether spin–orbit coupling has inverted the bands.", "With spin–orbit coupling a gap in r²SCAN is usually too narrow, unless the bands are inverted, so it needn't be nearer the real one than the gap without."], "caution": "The crystal's structure or ground state is in some doubt; see the notes after the results.", "structure": {"cell": {"a": 3.817, "c": 5.326}, "sites": [["Sr", "1a", 0, 0, 0], ["Ac", "1d", 0.5, 0.5, 0.5], ["O", "1c", 0.5, 0.5, 0], ["N", "1b", 0, 0, 0.5]], "relaxed_in": "r²SCAN", "starting_structure": "a calculated one from the Open Quantum Materials Database"}, "ground_state": {"method": "r²SCAN", "program": "dft", "energy_above_hull_meV_per_atom": 32, "magnetic_order": "none"}, "notes_on_the_results": {"notes": ["With spin–orbit coupling r²SCAN's bands have no gap, against 0.34 eV without it, and a metal's spectrum with the coupling hasn't been set up here.", "The remaining notes are on the crystal's structure and ground state.", "In r²SCAN, a gap as narrow as this crystal's is often half the real one, or less."]}, "run_times": {"this_calculation": ["r²SCAN single point (4 atoms, 108 k-points): 5 s on 4 vCPUs (Intel Xeon).", "r²SCAN+SOC single point with band energies (4 atoms, 245 k-points, with a search for the band edges over many further k-points): 8 s on 16 vCPUs (AMD EPYC).", "Together these used 2.5 vCPU-minutes."]}}